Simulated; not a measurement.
{"property": "how strain changes a hop's barrier", "host": "rutile GeO2", "formula": "GeO2", "defect": "an interstitial Cu", "symbol": "Cu_i", "method": "Plane-wave PAW DFT, in a supercell of 144 sites with one k-point away from Γ, Gaussian smearing of 0.01 eV and no symmetry, at 0 K and without vibrations, dispersion or spin–orbit coupling. The starts are the lowest form and the highest saddle of the lowest path for long-range travel that a search with elastic bands had found in r²SCAN, without strain and with an older build. r²SCAN relaxed the atoms to 0.005 eV/Å without strain, and to 0.01 at each strain of the series. The saddle, to twice those forces, came from a minimum-mode search that tested its curvature and order once but not its ends, and was mostly followed by relaxations across that mode and our own Newton steps along it. HSE06 and PBEsol each moved the atoms again, without strain. Each method has its own lattice and elastic constants, and its cutoff's middle is 570 eV in r²SCAN, 510 eV in HSE06 and 510 eV in PBEsol. Each relaxed cell was searched for lower electronic states. A strained one starts from the unstrained structure and magnetic order, so another form may come lower under strain. Dipoles come from the stress less the perfect supercell's, averaged over the defect's own symmetry. Charged formation energies have Kumagai and Oba's correction, with r²SCAN's static permittivity and its slope in the strain. Their dipoles take the band edge's own slope, in place of the program's estimated offset. A barrier is a plain difference of energies.", "known_error": "This kind missed its check against measurements. The main methods missed five measured migration volumes, all small, by 93% of their mean size on average. Only one was in a host with a gap, germanium, where r²SCAN has the right sign but over twice the size. No saddle's anisotropy was checked. A migration volume can depend on the supercell's size, mostly in oxides and Ge. In r²SCAN a larger supercell changed 13 of 77 migration volumes by over 10% and 0.5 Å³, with a median of 19% among those. Ten of them were among the 32 in oxides, and two among the five in Ge.", "definitions": "Strain and stress are positive in tension. The conventional cell's a lies along x and its b in the plane of x and y, and tensors are listed as xx, yy, zz, yz, xz and xy. The elastic dipole is minus the formation energy's slope in the strain, with the atoms' chemical potentials fixed. The relaxation volume is that energy's slope in the pressure, where 1 Å³ is 6.24 meV/GPa. It's the crystal's change of volume at a fixed number of sites. An atom's listed neighbours are only its nearest, and may leave out bonds that are over about a tenth longer. A charged defect's values depend on where its electrons go, and have the Fermi level tied to the valence band's top unless they name the conduction band. Where a strain splits either edge, dipoles and slopes take its mean. The barrier is the saddle's energy over the lowest form's, which needn't lie beside it, and leaves out the defect's formation. The migration dipole is the saddle's less the mean over the lowest form's orientations, and a positive migration volume means that pressure raises the barrier. Under biaxial strain the crystal is a film on the named plane with a free face, and under uniaxial stress a bar along the named direction with free sides, both by linear elasticity. Slopes are for the printed orientation under each equivalent plane or direction. The series takes at each sign the one that lowers the energy most, as if the defect could turn, and does so for the form and the saddle separately, so it gives the easiest copy of this hop, which needn't be enough for long-range travel. The barrier's slopes hold only while a strain splits the lowest form's orientations by less than kT.", "notes": ["Another saddle on the path lay within 0.15 eV of this one, and could become the highest under strain.", "This charge needn't be the stable one at a given Fermi level.", "Without strain, one such path runs only along one line, or any equivalent one, and the search found none as low that spreads further."], "host_crystal": {"space_group": "P4_2/mnm", "a_b_c_Å": {"r²SCAN": [4.412, 4.412, 2.87], "HSE06": [4.408, 4.408, 2.861], "PBEsol": [4.428, 4.428, 2.884]}, "volume_per_atom_Å3": {"r²SCAN": 9.31, "HSE06": 9.27, "PBEsol": 9.42}, "bulk_modulus_GPa": {"r²SCAN": 241, "HSE06": 244, "PBEsol": 220}, "elastic_constants_in_r²SCAN_GPa": {"C11": 324, "C12": 181, "C13": 177, "C33": 581, "C44": 157, "C66": 259}, "band_gap_eV": {"r²SCAN": 2.5, "HSE06": 3.85, "PBEsol": 1.58}, "gap_under_pressure_meV_per_GPa": {"r²SCAN": 51.4, "HSE06": 52.8, "PBEsol": 51.4}}, "lowest_form": {"charge": 1, "net_spin_μB": 0, "structure_in_r²SCAN": {"point_group_within_0.1_Å": "1", "in_words": "One Cu lies between the sites, with 4 O at 1.84 to 2.05 Å, 1 Ge at 2.23 Å and 2 Ge at 2.53 to 2.60 Å. The host's other largest moves are O by 0.32 Å.", "nearest_atoms_Å": ["Cu 0.00 0.00 0.00", "O -1.61 0.65 0.61", "O 1.13 1.17 -1.00", "O 1.48 -1.20 0.56", "O -0.83 -1.67 -0.85", "Ge 0.11 2.14 0.62", "Ge -2.35 -0.29 -0.88", "Ge 2.42 -0.30 -0.92"]}, "Bader_charges_and_volumes_in_r²SCAN": "Cu +0.74 e and 8.6 Å³; the perfect host's Ge +2.61 e and 5.9 Å³; the perfect host's O -1.31 e and 11.0 Å³", "elastic_dipole_eV": {"r²SCAN": [24.9, 19.0, 15.7, -0.2, -2.6, 3.2], "HSE06": [21.0, 21.0, 11.9, 0.0, 0.0, 0.0], "PBEsol": [22.0, 17.4, 14.5, -0.1, -2.1, 2.7]}, "relaxation_volume_Å3": {"r²SCAN": 14.0, "HSE06": 12.9, "PBEsol": 13.8}, "relaxation_volume_with_the_Fermi_level_at_the_conduction_band_Å3": {"r²SCAN": 22.2, "HSE06": 21.4, "PBEsol": 22.0}}, "saddle": {"charge": 1, "net_spin_μB": 0, "structure_in_r²SCAN": {"point_group_within_0.1_Å": "m", "in_words": "One Cu lies between the sites, with 2 O at 1.81 to 1.89 Å, 2 O at 2.17 Å, 1 Ge at 2.28 Å and 1 Ge at 2.54 Å. The host's other largest moves are O by 0.33 Å.", "nearest_atoms_Å": ["Cu 0.00 0.00 0.00", "O -0.82 1.62 0.00", "O 1.09 -1.54 0.00", "O -1.26 -0.99 1.47", "O -1.26 -0.99 -1.47", "Ge -2.28 -0.12 0.00", "Ge 2.54 0.01 0.00"]}, "Bader_charges_and_volumes_in_r²SCAN": "Cu +0.75 e and 8.5 Å³", "elastic_dipole_eV": {"r²SCAN": [20.5, 26.3, 14.3, 0.0, 0.0, 4.7], "HSE06": [20.6, 25.6, 12.4, 0.0, 0.0, 3.8], "PBEsol": [19.5, 23.9, 14.4, 0.0, 0.0, 3.9]}, "relaxation_volume_Å3": {"r²SCAN": 14.6, "HSE06": 14.2, "PBEsol": 15.0}, "relaxation_volume_with_the_Fermi_level_at_the_conduction_band_Å3": {"r²SCAN": 22.8, "HSE06": 22.6, "PBEsol": 23.2}}, "hop": {"largest_moves_between_its_ends": "Cu by (0.0, 0.0, 1.1) Å", "barrier_eV": {"r²SCAN": 0.1, "HSE06": 0.1, "PBEsol": 0.06}, "migration_dipole_eV": {"r²SCAN": [-1.4, 4.3, -1.3, 0.0, 0.0, 4.7], "HSE06": [-0.4, 4.6, 0.4, 0.0, 0.0, 3.8], "PBEsol": [-0.2, 4.2, -0.1, 0.0, 0.0, 3.9]}, "migration_volume_Å3": {"r²SCAN": 0.7, "HSE06": 1.2, "PBEsol": 1.2}, "slopes_of_the_barrier": {"meV_per_%_of_biaxial_strain": {"(0 0 1)": {"r²SCAN": -37, "HSE06": -40, "PBEsol": -40}}, "meV_per_%_of_strain_under_uniaxial_stress": {"[1 0 0]": {"r²SCAN": 33, "HSE06": 25, "PBEsol": 23}, "[0 1 0]": {"r²SCAN": -52, "HSE06": -47, "PBEsol": -43}}}, "classical_rates_with_an_assumed_prefactor_of_1e13_per_s": {"at_400_°C": "A method's barrier is under 3 kT, so such a rate doesn't apply."}}, "agreement_of_the_methods": "Each of the defect's volumes and slopes has 3 methods. Of the 8 that aren't close to zero, they agree on every sign, and their range is a median 8% of the largest size.", "series_in_r²SCAN": {"hydrostatic_pressure": {"volume_change_%": [-1.5, 0.0, 1.5], "pressure_GPa": [3.79, 0.0, -3.44], "lowest_form": {"mean_distance_from_Cu_to_its_4_nearest_O_Å": [1.939, 1.946, 1.954]}, "saddle": {"mean_distance_from_Cu_to_its_2_nearest_O_Å": [1.847, 1.85, 1.853]}, "barrier_eV": [0.111, 0.096, 0.081]}, "biaxial_strain_on_(0 0 1)": {"strain_%": [-2.0, -1.0, 0.0, 1.0, 2.0], "stress_GPa": [-8.91, -4.21, 0.0, 3.72, 6.98], "volume_change_per_unit_strain": 1.39, "lowest_form": {"mean_distance_from_Cu_to_its_4_nearest_O_Å": [1.927, 1.936, 1.946, 1.957, 1.969]}, "saddle": {"mean_distance_from_Cu_to_its_2_nearest_O_Å": [1.838, 1.844, 1.85, 1.856, 1.862]}, "barrier_eV": [0.179, 0.134, 0.096, 0.061, 0.03]}, "uniaxial_stress_along_[1 0 0]_unless_another_is_named": {"strain_%": [-1.0, 0.0, 1.0], "stress_GPa": [-2.09, 0.0, 2.06], "volume_change_per_unit_strain": 0.37, "lowest_form": {"direction": ["[0 1 0]", null, "[1 0 0]"], "mean_distance_from_Cu_to_its_4_nearest_O_Å": [1.943, 1.946, 1.949]}, "saddle": {"direction": ["[1 0 0]", null, "[0 1 0]"], "mean_distance_from_Cu_to_its_2_nearest_O_Å": [1.86, 1.85, 1.863]}, "barrier_eV": [0.106, 0.096, 0.088]}}, "run_times": ["r²SCAN relaxation and search for lower states of the perfect supercell, in the DFT code (144 atoms): 155 s on 8 vCPUs (Intel Xeon).", "r²SCAN relaxation and search for lower states, in the DFT code (145 atoms): 237 s on 8 vCPUs (AMD EPYC).", "r²SCAN relaxations and searches for lower states under strain of the perfect supercell, in the DFT code, 4 runs (144 atoms): 183 to 333 s each on 8 vCPUs (AMD EPYC).", "r²SCAN relaxations and searches for lower states under strain, in the DFT code (145 atoms): 5,083 s on 8 vCPUs (Intel Xeon).", "r²SCAN saddle search and search for lower states, in the DFT code (145 atoms): 847 s on 8 vCPUs (AMD EPYC 9755).", "r²SCAN saddle searches and searches for lower states under strain, in the DFT code (145 atoms): 2,546 s on 8 vCPUs (Intel Xeon).", "HSE06 relaxation and search for lower states of the perfect supercell, in the DFT code (144 atoms): 21 s on one H200.", "HSE06 relaxation and search for lower states, in the DFT code (145 atoms): 34 s on one H100.", "HSE06 saddle search and search for lower states, in the DFT code (145 atoms): 32 s on one H100.", "PBEsol relaxation and search for lower states of the perfect supercell, in the DFT code (144 atoms): 51 s on 8 vCPUs (AMD EPYC).", "PBEsol relaxation and search for lower states, in the DFT code (145 atoms): 142 s on 8 vCPUs (AMD EPYC).", "PBEsol saddle search and search for lower states, in the DFT code (145 atoms): 71 s on 8 vCPUs (AMD EPYC)."]}